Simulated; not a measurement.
{"material": "amorphous Si₀.₉P₀.₁O₂.₀₅ on SiGe", "family": "amorphous insulators on silicon, germanium and other cubic channels", "design": {"channel": "SiGe", "host": "Si", "guest": "P", "share": 0.1, "nitrogen": 0}, "what": "one cell of amorphous Si₀.₉P₀.₁O₂.₀₅", "formula": "O78P4Si34", "method": "Quenched from the melt with the learned potential PET-MAD, which also gave the vibrations, and relaxed with its cell in r²SCAN (our DFT code). The gap with vibrations is from one snapshot, so its difference from the gap at rest is noisy. A gap is at Γ. It passes over one filled level for every 20 anions, and up to as many empty ones that are spread over fewer than ten atoms. The optical permittivity is from r²SCAN in VASP.", "check_against_measurements": {"summary": "This method failed its check, against internal photoemission from one group on 12 channels and photoemission from seven groups on silicon. Between channels, a change in the insulator's conduction edge over the channel's valence edge was 0.68 eV off (root mean square), where 0.5 was allowed and predicting no change gives 0.70. A change of insulator was 0.69 eV off for electrons, against 0.64, and 0.87 for holes, against 0.92. Without silica, both were about twice as far off as predicting no change. Against internal photoemission, the conduction edges of insulators other than silica lay 0.5 eV too low on silicon, on average, and 0.5 eV too high on germanium. Barriers for holes were 0.7 eV too high on average, and Al₂O₃'s and HfO₂'s on silicon 0.9 to 2.3 eV too high. Nine of the alloy channels weren't compared, SiGe among them. The channel's gap, which the barrier for electrons subtracts, is unchecked, as are the density, the permittivity and the bonds.", "properties": {}}, "caveats": ["By our own rule, a cell is partly crystallised if its cations' strongest Bragg peak is over half a perfect crystal's. Glassy ones have 0.15 to 0.4 of it, and some lie between.", "The hybrid's gaps of these glasses can miss those of real films by about 2 eV either way. Silica's is 9.9 eV against a measured 8.9 (Afanas'ev and Stesmans, 2000)."], "quench_ps": 13.8, "partly_crystallised": false, "density_g_cm3": 2.202, "optical_permittivity_zz": 2.093, "gap_ev": {"r2scan": 6.023, "hse06": 7.109, "dielectric_dependent_pbe0": 10.229, "dielectric_dependent_pbe0_with_vibrations": 10.099}, "cations": {"P": {"anions_around": 4.0, "median_bond_angstrom": 1.573}, "Si": {"anions_around": 4.0, "median_bond_angstrom": 1.619}}, "largest_force_left_ev_angstrom": 0.018, "structure_from_learned_potential": {"lattice_angstrom": [[12.041, 0.0, 0.0], [0.0, 12.041, 0.0], [0.0, 0.0, 12.041]], "sites_fractional": [["O", 0.4963, 0.547, 0.4384], ["O", 0.8239, 0.1344, 0.5953], ["O", 0.0191, 0.7743, 0.6142], ["O", 0.4431, 0.1416, 0.6301], ["Si", 0.4728, 0.7834, 0.8948], ["Si", 0.0563, 0.8275, 0.7347], ["Si", 0.0342, 0.616, 0.824], ["Si", 0.9339, 0.6665, 0.6139], ["O", 0.5117, 0.106, 0.2692], ["O", 0.8466, 0.1423, 0.7827], ["O", 0.357, 0.1629, 0.058], ["Si", 0.6027, 0.7422, 0.1153], ["O", 0.678, 0.6576, 0.3928], ["O", 0.8381, 0.7198, 0.9528], ["Si", 0.8593, 0.2504, 0.0342], ["Si", 0.1202, 0.6383, 0.0674], ["Si", 0.6817, 0.4122, 0.6347], ["O", 0.2769, 0.5196, 0.9174], ["O", 0.2935, 0.5219, 0.4975], ["Si", 0.1373, 0.0719, 0.7439], ["O", 0.8585, 0.3041, 0.1598], ["Si", 0.2579, 0.0828, 0.112], ["O", 0.3788, 0.8428, 0.9684], ["Si", 0.5116, 0.3591, 0.7948], ["O", 0.5128, 0.3071, 0.082], ["O", 0.6111, 0.3429, 0.8813], ["Si", 0.3856, 0.1451, 0.2965], ["O", 0.9838, 0.234, 0.9877], ["O", 0.7269, 0.5337, 0.9308], ["O", 0.9514, 0.3208, 0.6664], ["O", 0.7981, 0.1301, 0.0393], ["O", 0.9189, 0.6495, 0.7519], ["O", 0.735, 0.7963, 0.7704], ["Si", 0.0212, 0.4377, 0.6567], ["O", 0.5567, 0.3769, 0.6682], ["O", 0.6495, 0.189, 0.7167], ["O", 0.3268, 0.3286, 0.6146], ["O", 0.5738, 0.0668, 0.4729], ["O", 0.9889, 0.4432, 0.2442], ["Si", 0.2924, 0.84, 0.0705], ["Si", 0.7482, 0.9064, 0.2399], ["Si", 0.925, 0.1892, 0.6754], ["O", 0.8428, 0.9444, 0.1536], ["O", 0.4088, 0.6844, 0.8284], ["O", 0.8797, 0.6173, 0.3163], ["O", 0.6774, 0.2214, 0.3575], ["O", 0.4858, 0.8294, 0.38], ["O", 0.7575, 0.4252, 0.7457], ["Si", 0.7358, 0.3291, 0.4081], ["O", 0.1982, 0.7457, 0.052], ["Si", 0.3534, 0.2194, 0.6896], ["Si", 0.3624, 0.5592, 0.8176], ["O", 0.3465, 0.8311, 0.1937], ["O", 0.7911, 0.9304, 0.9388], ["O", 0.1365, 0.41, 0.5968], ["O", 0.8101, 0.3384, 0.9495], ["O", 0.7035, 0.656, 0.1159], ["O", 0.8466, 0.704, 0.5186], ["Si", 0.6361, 0.8707, 0.7161], ["P", 0.399, 0.2779, 0.1068], ["O", 0.5132, 0.7002, 0.2041], ["Si", 0.9417, 0.5657, 0.2098], ["O", 0.1354, 0.9368, 0.7261], ["Si", 0.8293, 0.8227, 0.8654], ["O", 0.8014, 0.8206, 0.329], ["O", 0.9819, 0.0153, 0.0097], ["O", 0.0455, 0.6115, 0.9577], ["O", 0.0529, 0.4901, 0.7783], ["Si", 0.4471, 0.0714, 0.5188], ["O", 0.2921, 0.0675, 0.2405], ["O", 0.6468, 0.8599, 0.1644], ["O", 0.8635, 0.3346, 0.3643], ["Si", 0.4741, 0.8305, 0.5168], ["Si", 0.6287, 0.5439, 0.4425], ["O", 0.3434, 0.6702, 0.3431], ["O", 0.588, 0.8348, 0.5941], ["P", 0.7428, 0.114, 0.7006], ["O", 0.4671, 0.4808, 0.8284], ["O", 0.9471, 0.8604, 0.8088], ["O", 0.3698, 0.1379, 0.4289], ["O", 0.3069, 0.3633, 0.0591], ["Si", 0.7257, 0.4104, 0.8776], ["Si", 0.2646, 0.4471, 0.6051], ["Si", 0.786, 0.6138, 0.0197], ["P", 0.9418, 0.3218, 0.2602], ["Si", 0.3825, 0.6134, 0.459], ["Si", 0.8504, 0.0051, 0.0346], ["O", 0.4068, 0.9447, 0.543], ["O", 0.2394, 0.9622, 0.0595], ["O", 0.1178, 0.7199, 0.7927], ["O", 0.4063, 0.7164, 0.5463], ["Si", 0.6195, 0.1017, 0.3506], ["O", 0.1196, 0.1048, 0.8717], ["O", 0.145, 0.1463, 0.087], ["Si", 0.4218, 0.76, 0.28], ["O", 0.8735, 0.546, 0.0959], ["O", 0.0268, 0.2376, 0.2733], ["O", 0.6721, 0.5309, 0.5699], ["O", 0.6709, 0.4396, 0.3686], ["O", 0.4123, 0.2679, 0.8012], ["P", 0.3081, 0.495, 0.0427], ["O", 0.0417, 0.6492, 0.1752], ["O", 0.5319, 0.8655, 0.8031], ["O", 0.5659, 0.7485, 0.9854], ["O", 0.0378, 0.1206, 0.6665], ["Si", 0.8045, 0.7014, 0.3896], ["O", 0.2922, 0.5318, 0.7071], ["O", 0.3694, 0.2679, 0.2357], ["Si", 0.0582, 0.1233, 0.9887], ["O", 0.4087, 0.5512, 0.0791], ["O", 0.7061, 0.9898, 0.7013], ["O", 0.7073, 0.0127, 0.3086], ["O", 0.9656, 0.5373, 0.5824], ["O", 0.1964, 0.529, 0.0991], ["O", 0.2484, 0.1378, 0.7088], ["O", 0.7371, 0.3306, 0.5425]]}, "structure_after_r2scan": {"lattice_angstrom": [[12.742, -0.692, -0.3], [-0.692, 11.923, 0.152], [-0.3, 0.152, 11.593]], "sites_fractional": [["O", 0.4969, 0.562, 0.4169], ["O", 0.8257, 0.1478, 0.5845], ["O", 0.008, 0.782, 0.6158], ["O", 0.4322, 0.1343, 0.6406], ["Si", 0.4762, 0.787, 0.8877], ["Si", 0.0365, 0.8377, 0.7425], ["Si", 0.0336, 0.6159, 0.8267], ["Si", 0.9377, 0.6582, 0.612], ["O", 0.5088, 0.0802, 0.2678], ["O", 0.8632, 0.1467, 0.7785], ["O", 0.3431, 0.1717, 0.0452], ["Si", 0.6075, 0.737, 0.1174], ["O", 0.694, 0.6374, 0.3652], ["O", 0.8347, 0.721, 0.9611], ["Si", 0.8719, 0.2577, 0.0344], ["Si", 0.1252, 0.6302, 0.0687], ["Si", 0.6677, 0.4052, 0.6295], ["O", 0.2921, 0.4995, 0.9194], ["O", 0.3041, 0.5043, 0.4815], ["Si", 0.1241, 0.0905, 0.7452], ["O", 0.8621, 0.3146, 0.1595], ["Si", 0.256, 0.0731, 0.0987], ["O", 0.382, 0.8448, 0.9422], ["Si", 0.516, 0.3547, 0.8104], ["O", 0.4868, 0.3386, 0.0574], ["O", 0.6192, 0.3303, 0.8885], ["Si", 0.3963, 0.1243, 0.2915], ["O", 0.9949, 0.245, 0.0132], ["O", 0.7346, 0.5207, 0.9357], ["O", 0.9579, 0.3356, 0.6589], ["O", 0.8057, 0.134, 0.0326], ["O", 0.9213, 0.6271, 0.7511], ["O", 0.7248, 0.7912, 0.7754], ["Si", 0.0414, 0.4495, 0.6469], ["O", 0.5517, 0.3658, 0.6764], ["O", 0.6709, 0.1829, 0.7204], ["O", 0.3215, 0.3143, 0.6047], ["O", 0.5721, 0.0752, 0.486], ["O", 0.9831, 0.4598, 0.2656], ["Si", 0.3033, 0.84, 0.0471], ["Si", 0.7535, 0.913, 0.2582], ["Si", 0.9324, 0.2004, 0.6646], ["O", 0.8444, 0.9721, 0.1774], ["O", 0.4195, 0.6748, 0.8259], ["O", 0.9021, 0.6498, 0.3218], ["O", 0.675, 0.2127, 0.3378], ["O", 0.486, 0.8385, 0.3747], ["O", 0.752, 0.4247, 0.7382], ["Si", 0.7066, 0.3318, 0.3959], ["O", 0.2101, 0.7358, 0.0402], ["Si", 0.3515, 0.2126, 0.6919], ["Si", 0.3807, 0.5424, 0.8231], ["O", 0.3681, 0.8359, 0.1707], ["O", 0.7893, 0.9268, 0.9477], ["O", 0.1452, 0.4112, 0.5944], ["O", 0.8273, 0.3378, 0.9354], ["O", 0.6869, 0.6427, 0.1083], ["O", 0.8387, 0.6803, 0.5273], ["Si", 0.6416, 0.8696, 0.7134], ["P", 0.3898, 0.2853, 0.1037], ["O", 0.5203, 0.705, 0.2102], ["Si", 0.9502, 0.5834, 0.2222], ["O", 0.1106, 0.9551, 0.7361], ["Si", 0.821, 0.8241, 0.8711], ["O", 0.8062, 0.83, 0.3514], ["O", 0.972, 0.0227, 0.012], ["O", 0.0384, 0.5975, 0.9645], ["O", 0.0759, 0.5066, 0.7716], ["Si", 0.4514, 0.0647, 0.5299], ["O", 0.2976, 0.0502, 0.2296], ["O", 0.6707, 0.8521, 0.1646], ["O", 0.8227, 0.3801, 0.3517], ["Si", 0.4783, 0.8264, 0.5154], ["Si", 0.617, 0.5376, 0.4237], ["O", 0.345, 0.6692, 0.3269], ["O", 0.5935, 0.8319, 0.586], ["P", 0.7568, 0.1177, 0.6972], ["O", 0.4821, 0.4761, 0.8437], ["O", 0.9304, 0.86, 0.8071], ["O", 0.3795, 0.1184, 0.4273], ["O", 0.2935, 0.3616, 0.0891], ["Si", 0.7335, 0.4011, 0.8751], ["Si", 0.2724, 0.4332, 0.5971], ["Si", 0.7791, 0.6116, 0.0291], ["P", 0.9153, 0.3426, 0.2825], ["Si", 0.3872, 0.6074, 0.4439], ["Si", 0.8492, 0.0114, 0.043], ["O", 0.4187, 0.9313, 0.5552], ["O", 0.2489, 0.9567, 0.0318], ["O", 0.0991, 0.7408, 0.8097], ["O", 0.4113, 0.7052, 0.5413], ["Si", 0.6141, 0.0886, 0.3548], ["O", 0.1033, 0.1348, 0.8713], ["O", 0.147, 0.127, 0.0943], ["Si", 0.4288, 0.7629, 0.2669], ["O", 0.8662, 0.5622, 0.1156], ["O", 0.9724, 0.2553, 0.3374], ["O", 0.6568, 0.5228, 0.5577], ["O", 0.626, 0.422, 0.3558], ["O", 0.4111, 0.264, 0.8092], ["P", 0.2994, 0.493, 0.0548], ["O", 0.0599, 0.6507, 0.1802], ["O", 0.541, 0.87, 0.7946], ["O", 0.5601, 0.7587, 0.9887], ["O", 0.0379, 0.141, 0.6551], ["Si", 0.8109, 0.7, 0.3908], ["O", 0.3165, 0.5113, 0.7039], ["O", 0.3939, 0.2536, 0.2368], ["Si", 0.0539, 0.1338, 0.9963], ["O", 0.3892, 0.5642, 0.1045], ["O", 0.7205, 0.9887, 0.6968], ["O", 0.6941, 0.9999, 0.3284], ["O", 0.9915, 0.5489, 0.5687], ["O", 0.1881, 0.5178, 0.0909], ["O", 0.243, 0.1357, 0.7176], ["O", 0.709, 0.3245, 0.5349]]}, "run_times": ["r²SCAN and HSE06 on the channel's crystal in our DFT code (8 atoms): 40 s on 16 vCPUs (AMD EPYC).", "melt, quench and vibrations of the glass with PET-MAD, 6 runs (116 atoms): 1,612 to 3,331 s each on 4 vCPUs (AMD EPYC, Intel Xeon).", "r²SCAN relaxation of the glass in our DFT code, 6 runs (116 atoms): 200 to 483 s each on 16 vCPUs (AMD EPYC).", "levels of the glass in our DFT code, once with HSE06 and twice with dielectric-dependent PBE0, 6 runs (116 atoms): 255 to 432 s each on 16 vCPUs (AMD EPYC, Intel Xeon).", "melt and quench of the insulator on the channel with PET-MAD, 10 runs (235 atoms): 548 to 1,194 s each on 16 vCPUs (AMD EPYC, Intel Xeon).", "r²SCAN relaxation of the stack in our DFT code, 10 runs (235 atoms): 159 to 817 s each on 16 vCPUs (AMD EPYC, Intel Xeon)."]}